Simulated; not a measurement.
{"property": "migration barrier, by several methods", "host": "HfZrO4", "host_structure": "ordered ferroelectric", "defect": "interstitial C", "charge": 4, "unpaired_electrons": 0, "definition": "The highest point of the lowest path that was found on which the guest can travel without end in at least one direction, counted from the defect's lowest form (a form is a relaxed local minimum), at a fixed charge and spin. As for diffusion in equilibrium, the path needn't pass through that form, though a guest that starts there has to get out of it first. The guest may take a host atom's site while that atom stays beside it (within 3.3 Å for the lowest form, unless the path has a lower one, and about 4.7 Å on the way, or 0.3 Å more in the larger cell). It leaves out the energy to form the defect, and any trapping at others. That path is r²SCAN's, for travel along [1 0 0]. A rough first look in r²SCAN tried the charges +4, +2, 0 and −2. This one was taken as the lowest of those over part of the gap. It needn't be the stable one at a given Fermi level.", "in_every_method": "The structures are r²SCAN's, in fixed supercells on the host's r²SCAN lattice, and the other methods' values are at those. A method shares the doubts of those that it builds on. There is no zero-point, thermal or spin–orbit term, and the two functionals have no added dispersion term. The values are for supercells with no spin polarisation, and a state with opposite moments on two parts of the defect can be lower. A charged cell has a uniform background, and no correction, which would nearly cancel in a barrier.", "check_against_measurements": "The only measured barriers of interstitials in oxides were of H, Li and He in TiO₂, SnO₂ and In₂O₃. The methods agreed far better with each other than with those. The search can miss a lower form or path, which no later method would mend, and a measured barrier can include trapping or be along a harder direction.", "methods": [{"method": "r²SCAN", "program": "dft", "how": "Plane-wave PAW DFT, on the host's r²SCAN lattice, with the supercell fixed and all atoms free. Forms were relaxed from many starts and joined by climbing-image elastic bands, in r²SCAN at 420 eV, in 96 sites with one mean-value k-point. The search then went on from its low forms and hops in 240 sites with the Γ point. In all it took 244 relaxations and 244 bands in r²SCAN. r²SCAN's barrier is from single points on the deciding structures, at 520 eV with one mean-value k-point. Those runs were made earlier, and aren't among the times below.", "known_error": "It missed 5 measured barriers in oxides by 0.42 eV on average (at worst 1.16 too low).", "barrier_eV": 0.98}, {"method": "HSE06", "program": "dft", "how": "r²SCAN's value, plus the change from r²SCAN to HSE06 in self-consistent single points, in 96 sites at 520 eV with one mean-value k-point.", "known_error": "It missed 5 measured barriers in oxides by 0.44 eV on average (at worst 1.17 too low).", "barrier_eV": 0.97}, {"method": "RPA+ on r²SCAN's orbitals", "program": "dft", "how": "r²SCAN's value, plus the change from r²SCAN to exact exchange with random-phase correlation and a local short-range correction, evaluated once on r²SCAN's orbitals. That is for the whole cell of 96 sites at 500 eV, without the cores' correlation, at the one k-point (½, ½, 0).", "known_error": "It missed 5 measured barriers in oxides by 0.47 eV on average (at worst 1.16 too low). Another k-point moved its change by up to 0.24 eV in a test with a small gap, and by 0.03 or less in four others.", "barrier_eV": 0.94, "each_run_with_its_scf": ["38.5 minutes on 32 vCPUs, with 31 GiB", "38.5 minutes on 32 vCPUs, with 31 GiB"]}, {"method": "RPA+ on HSE06's orbitals", "program": "dft", "how": "HSE06's value, plus the change from HSE06 to exact exchange with random-phase correlation and a local short-range correction, evaluated once on HSE06's orbitals. That is for the whole cell of 96 sites at 500 eV, without the cores' correlation, at the one k-point (½, ½, 0).", "known_error": "It missed 5 measured barriers in oxides by 0.47 eV on average (at worst 1.16 too low). Other k-points moved its change by up to 0.05 eV in five hops in Si and Ge.", "barrier_eV": 0.96, "each_run_with_its_scf": ["50.6 minutes on 60 vCPUs, with 45 GiB", "54.7 minutes on 60 vCPUs, with 45 GiB"]}, {"method": "CCSD(T) embedded in RPA+", "program": "dft", "how": "The value in RPA+ on HSE06's orbitals, plus the change when coupled cluster with singles, doubles and perturbative triples replaces it for 56 electrons on and around 1 C, 6 O and 1 Zr, in the same cell and at the same k-point. It keeps about 8 to 11 virtual natural orbitals for each occupied one, with an MP2 correction for more. The rest of the crystal stays in RPA+.", "known_error": "It missed 5 measured barriers in oxides by 0.46 eV on average (at worst 1.13 too low). A larger region or more virtual orbitals moved it by up to 0.03 eV in five simple closed-shell hops.", "barrier_eV": 0.93, "each_run_with_its_scf_and_rpa": ["101.9 minutes on 60 vCPUs, with 45 GiB", "134.7 minutes on 60 vCPUs, with 46 GiB"]}], "warnings_in_those_runs": {"correlation_precision": "With these settings, the correlated method runs partly below double precision."}, "structures": {"about": "r²SCAN's places in the smaller cell, in Å, of the atoms near the change, at the minimum and then at the saddle, where like atoms are paired by nearness. The saddle needn't lie beside the minimum, so the arrows needn't show a single hop, and an atom's periodic image may be nearer to the guest than the place that is shown. A star marks CCSD(T)'s region.", "unit_cell_ang": [[5.079, 0.0, 0.0], [0.0, 5.051, 0.0], [-0.016, 0.0, 5.266]], "supercell_ang": [[0.032, 0.0, -10.531], [0.016, -10.103, -5.266], [-10.141, 0.0, -5.266]], "atoms": ["C* 0.00 0.00 0.00 → -1.51 -0.02 0.98", "O* 0.27 -0.85 0.92 → 0.17 -1.12 1.15", "O* 0.09 -0.35 -1.23 → 0.12 -0.26 -1.62", "O* -0.40 1.17 0.33 → -0.80 1.04 0.69", "O* -2.42 -0.27 2.41 → -2.05 -0.22 2.15", "O* -2.38 -0.98 -0.19 → -2.05 -0.74 0.03", "O* -2.95 1.73 0.47 → -3.06 1.74 0.45", "Zr* -1.82 -2.04 1.63 → -1.64 -2.37 1.66", "Zr -2.05 0.76 -1.23 → -1.73 0.88 -1.39", "Hf 1.02 0.84 2.23 → 0.96 0.66 2.05", "Hf 1.00 -2.31 -0.81 → 0.83 -1.98 -0.75", "O 2.03 1.70 0.57 → 1.94 1.72 0.51", "O 2.62 -1.05 -0.22 → 2.62 -0.99 -0.22", "O -0.49 1.96 -2.24 → -0.41 2.16 -2.22", "Hf -4.24 0.72 1.90 → -4.37 0.81 1.86", "O -0.42 2.13 2.98 → -0.41 2.08 3.00", "Zr -1.78 3.15 1.63 → -1.76 3.11 1.62", "O 0.13 -0.31 3.66 → 0.20 -0.28 3.74", "O -2.99 2.09 3.13 → -2.99 1.98 3.11"]}, "run_times": ["r²SCAN single point, in the DFT code, 2 runs (97 atoms): 9 to 12 s each on 16 vCPUs (AMD EPYC).", "HSE06 single point, in the DFT code, 2 runs (97 atoms): 60 to 61 s each on 16 vCPUs (AMD EPYC).", "RPA+ single point on r²SCAN's orbitals, in the DFT code, 2 runs (97 atoms): 2,309 to 2,312 s each on 32 vCPUs (AMD EPYC).", "RPA+ single point on HSE06's orbitals, in the DFT code, with no result, 2 runs (97 atoms): 891 to 946 s each on 32 vCPUs (AMD EPYC).", "RPA+ single point on HSE06's orbitals, in the DFT code, 2 runs (97 atoms): 3,038 to 3,286 s each on 60 vCPUs (Intel Xeon).", "CCSD(T) within RPA+ single point on HSE06's orbitals, in the DFT code, with no result, 2 runs (97 atoms): 835 s each on 32 vCPUs (AMD EPYC).", "CCSD(T) within RPA+ single point on HSE06's orbitals, in the DFT code, 2 runs (97 atoms): 6,113 to 8,084 s each on 60 vCPUs (Intel Xeon)."]}